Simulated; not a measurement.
{"formula": "Nb3Cr2Ru", "space_group": "P4/mmm", "property": "electric field gradients and quadrupole couplings", "method": {"name": "r²SCAN", "program": "dft", "known_error": "In our tests on 74 crystals, none a known magnet or with a U, 83 quadrupole couplings lay typically 10% from the measured ones, but small ones can be far off, and in four salts with nearly degenerate d orbitals Fe's Mössbauer splittings were mostly 1.6 to 3 times too large."}, "notes": ["The gradients are for atoms at rest. Vzz is the tensor's principal value of largest size. A coupling is the size of eQVzz/h, for the isotope's tabulated quadrupole moment Q (Stone, IAEA, INDC(NDS)-0833, 2021). A site's number counts its element's sites in the structure's order.", "The gradients are those of the magnetic state, whose order, uneven filling of the orbitals or slight distortion can give a site a gradient or an asymmetry that the structure's symmetry forbids. Where it makes a site's atoms differ, the largest is given. An NQR line leaves out the hyperfine field of that order, which would split it.", "The remaining notes are on the crystal's structure and ground state.", "r²SCAN puts the magnetic metals Cr, Fe and Co too low in energy beside many of their compounds, so one that has been made can seem unstable, most of all where that element is among its competing phases.", "r²SCAN can give a metal moments that are too large, or that the real one lacks, and can choose the wrong order."], "caution": "Some of these results are doubtful; see the notes after them.", "structure": {"cell": {"a": 3.111, "c": 9.38}, "sites": [["Nb", "1a", 0, 0, 0], ["Nb", "2g", 0, 0, 0.3262], ["Cr", "2h", 0.5, 0.5, 0.1667], ["Ru", "1d", 0.5, 0.5, 0.5]], "relaxed_in": "r²SCAN", "starting_structure": "a guess, made by putting other elements into a known structure and scaling its cell"}, "values": {"sites": {"Nb1": {"Vzz_1e21_V_per_m2": -2.0, "asymmetry": 0.0, "Vzz_axis": "along c", "isotope": "93Nb", "quadrupole_coupling_size_MHz": 15.5, "highest_NQR_line_MHz": 2.58}, "Nb2": {"Vzz_1e21_V_per_m2": 0.23, "asymmetry": 0.0, "Vzz_axis": "along c", "isotope": "93Nb", "quadrupole_coupling_size_MHz": 1.74, "highest_NQR_line_MHz": 0.291}, "Cr": {"Vzz_1e21_V_per_m2": 1.37, "asymmetry": 0.0, "isotope": "53Cr", "quadrupole_coupling_size_MHz": 4.98, "highest_NQR_line_MHz": 2.49}, "Ru": {"Vzz_1e21_V_per_m2": -2.29, "asymmetry": 0.0, "isotope": "101Ru", "quadrupole_coupling_size_MHz": 25.4, "highest_NQR_line_MHz": 7.63}}}, "ground_state": {"method": "r²SCAN", "program": "dft", "energy_above_hull_meV_per_atom": 111, "magnetic_order": "ferromagnetic"}, "notes_on_the_results": {"notes": ["At Nb2, a coarser mesh of k-points changes the gradient by 15%.", "By Löwdin's projections, Nb1's d orbitals hold 4.29 electrons, and dxy + dx²−y² − (dxz + dyz)/2 − dz² is +0.01, with z along the axis of Vzz; Nb2's d orbitals hold 4.22 electrons, and dxy + dx²−y² − (dxz + dyz)/2 − dz² is +0.01, with z along the axis of Vzz. These counts move charge from anions to cations, so they compare only between sites with like neighbours, and to about 0.03 electron. A positive imbalance makes Vzz more positive, but uneven p orbitals, which aren't counted, often outweigh it.", "At Cr and Ru, a coarser mesh of k-points may change the gradient by up to a quarter, or by 0.04 × 10²¹ V/m² where it is small."]}, "run_times": {"this_property": ["r²SCAN single point with electric field gradients, 2 runs (6 atoms, spin-polarised): 24 s (2,000 k-points) and 40 s (4,056 k-points) on 16 vCPUs (AMD EPYC).", "r²SCAN single point (6 atoms, 968 k-points, spin-polarised): 43 s on 4 vCPUs (AMD EPYC).", "Together these used 20 vCPU-minutes."]}}